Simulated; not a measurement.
{"subject": "A step of wet etching: the Ga–N bond of Ga(OH)F(H₂O)–NHGa(OH)₂(H₂O), attacked in water by HF with H₃O⁺, with 3 further water molecules", "context": "The cluster is a free molecule that stands for one site of GaN, with no lattice to hold it. A metal starts with at most four neighbours here, fewer than it has in many solids, and so may react far more easily than its film. Its levels include its uptake of water, which is taken to be fast, so they aren't like for like with a nonmetal's. It can take up only the case's own few waters, which it shares with any second metal, so it may still have too few. The etchant is met in acidified HF. Clusters and etchants are crossed systematically, so this needn't be a workable etch, and one step's rate isn't a film's etch rate.", "cluster_smiles": "[OH][Ga]([OH])(<-[OH2])[NH:2][Ga:1]([OH])(<-[OH2])[F]", "etchant_smiles": "[FH:3].[OH3+]", "numbered_atoms": "1 is the centre, 2 leaves it, and 3 or an atom like it attacks. Protons on N, O, S and halogens are free to move, so the names are of the starting forms.", "total_charge": 1, "method": {"search": "A learned potential (OrbMol-v2), with a correction for the solvent that we fitted to DFT, searched at random for the complexes, intermediates and saddles, with protons passing directly or by way of the other molecules. It kept only paths on which the named etchant breaks the named bond, though a water may bind the centre too, and which leave the cluster's other bonds whole. So an attack by another of the molecules, on another bond or on a capping group may be faster. It also left out structures with a further bridge to a metal, which can be much lower. Most of that search ran on a quicker network that we taught to copy the potential, which then refined the lowest. A second search tried more of the waters on each metal, and other ways of sharing them and their protons, at the minima and saddles of the likelier paths, and a third did so again at those that then seemed to decide the barrier. DFT converged those that seemed clearly lower, and ωB97M-V chose among them. B3LYP-D4 binds each of a metal's ligands about 10 kJ/mol more weakly than ωB97M-V. That, and its liking for H₃O⁺, were then allowed for in choosing those forms, the paths and the side wells. All structures are closed shells, so no path by way of radicals, or of the solid's own electrons and holes, was searched.", "structures_and_vibrations": "B3LYP-D4 in PySCF, in a C-PCM continuum of water with SMD's radii (but at least 2 Å for metals), then converged the lowest candidates, followed each saddle downhill to both its ends by relaxations in short steps, and gave the vibrations, by differences of its forces. Its basis is def2-SVP on H to F, and def2-TZVP on heavier atoms without the main groups' f functions, with diffuse functions on N, chalcogens and halogens. Every structure, vibration and energy here is from DFT or beyond. ", "energies": "Final energies are single points by PySCF, in the def2-TZVPD basis with density fitting, in SMD's continuum of water at 25 °C, with SMD18's radii for Br and I and at least 2 Å for each metal. Elements past Kr have def2's scalar-relativistic core potentials, and there is no other relativity, no spin–orbit coupling and no counterpoise correction. The second continuum is C-PCM, with 1.2 times the van der Waals radii (1.32 Å for H, and at least 2.4 Å for metals) and no surface tensions. The values in a vacuum are on the same structures. There most ions with two or more negative charges don't bind their last electrons, which only the basis holds in. CCSD(T) is a composite estimate of its basis limit in a vacuum, with ωB97M-V's solvation energy added: Hartree–Fock in quadruple zeta, MP2's correlation extrapolated from triple and quadruple zeta (both by PySCF), and Psi4's DLPNO-CCSD(T) less its local MP2 in triple zeta, with its normal cut-offs, but for a tight one on pairs and looser ones on triples. The bases are jun-cc-pV(n+d)Z for H, B to F and Al to Cl, cc-pwCVnZ for the d block, and aug-cc-pwCVnZ less its highest diffuse shell for the heavier p block, with core potentials from Cu on. The d block's outer cores and the heavier p block's d shells are correlated, and other cores are frozen. On 14 small reactions of ours, the local approximation was 0.014 eV (0.6% of their mean size) from canonical CCSD(T) on average, and at most 0.04 eV (3%), and bound every complex a little too weakly.", "charges_and_bond_orders": "Charges, Wiberg's bond orders (both in intrinsic atomic orbitals) and frontier levels are ωB97M-V's in SMD. Atoms are numbered by their lines in that point's own structure, and angles are in degrees.", "free_energies": "A free energy adds to each method's energy the zero-point and thermal terms of a rigid rotor and harmonic oscillator, with Grimme's free-rotor entropy for soft modes, at 1 mol/L. Each state is the lowest arrangement that was found for it, with no symmetry number or entropy of conformers, so values are for one bond. Changes of conformer and of hydrogen bonds, the moves of protons away from an intermediate's centre or within the reactants' and products' complexes, and a metal's uptake of water are all taken to be fast.", "barriers_and_rates": "The barrier is the largest rise in free energy along the path, from the separate reactants, their complex, or any intermediate that is reached before that rise's top. B3LYP-D4, with estimated thermal terms, judges which minima off the path are so reached. But where such a minimum seemed deep enough to raise the barrier, and its way in lay within about 30 kJ/mol of that top, ωB97M-V at 25 °C settles it for all methods. Every method's barrier is along the path that is lowest by ωB97M-V, which needn't be its own lowest. Rates are Eyring's, with no tunnelling or recrossing. The continuum is that of pure water at 25 °C at every temperature, which is a rough stand-in for a hot or concentrated bath, and its own entropy is counted in the energy. Bringing molecules together costs a gas's entropy here, so a barrier from the separate reactants probably grows too fast with temperature, by roughly 15 kJ/mol in 100 K, and these rates give no reliable activation energy."}, "known_errors": "These calculations missed their check against measurements, in every method. On 31 measured rates of molecules in water, ωB97M-V's barriers are 13 kJ/mol (17%) off on average, which is over a hundredfold in rate. It orders 49 of 53 clearly different pairs of molecules' rates rightly, but its differences are about as far off as the measured ones are large. Against 19 etch rates of Si, Ge and their compounds, each taken as one site's barrier, it's 27 kJ/mol (30%) off, and orders only 16 of 21 clear pairs rightly, so it doesn't predict selectivities. Its 22 activation energies are 30 kJ/mol (51%) too low on average. No molecule tested an oxidation, fluoride's attack on Si, or any bond of Si or Ge but Si–O, and nothing tested HfO₂, ZrO₂, a low-k film or any III–V compound but AlN. For metals, ωB97M-V's barriers are 15 kJ/mol (29%) too low on average for eight exchanges on dissolved Al and Ga. Against nine etch rates of metals' oxides they are 44 (54%) too low, and order only 8 of 14 clear pairs rightly. In our own tests, three new searches in place of the one, with an earlier and less thorough way of following them up, moved 102 barriers by 4 kJ/mol (6%) on average, 13 of them by over 10, and by at most 26. Converging and vibrating the structures again in a triple-zeta basis on every atom moved 21 smaller cases' barriers by 1.2 kJ/mol (1.4%) on average, and by at most 4. The forces leave out the grid's response. Adding it, on a finer grid, moved 34 structures' free energies by 0.3 kJ/mol on average (0.4% of a typical barrier), and by at most 3.", "separate_reactants": {"about": "The zero of every level is the cluster alone at 1 mol/L, and the etchant together with its waters at 1 mol/L, each in the continuum. That leaves out the coming together of HF and H₃O⁺ from a dilute bath, whose free energy is +21 kJ/mol by ωB97M-V at 1 mol/L, from three waters round each. The cluster's form has NH₂(Ga)(Ga) and OH(Ga) in place of the named form's NH(Ga)(Ga) and OH₂(Ga), since none was found that is clearly lower by ωB97M-V. Its metal has taken up no more water there, so the other levels include any that it then binds.", "cluster": {"centre": "Ga6", "centre's_charge": 1.42, "centre's_neighbours": [{"atoms": "Ga6–N5", "group": "NH₂(Ga), which leaves", "length_ang": 1.97, "bond_order": 0.52, "charge": -0.96, "hydrogen_bonds_accepted": 0}, {"atoms": "Ga6–O7", "group": "OH", "length_ang": 1.871, "bond_order": 0.59, "charge": -0.86, "hydrogen_bonds_accepted": 1, "angle_from_the_leaving_atom": 103}, {"atoms": "Ga6–O8", "group": "OH", "length_ang": 1.834, "bond_order": 0.71, "charge": -0.94, "hydrogen_bonds_accepted": 0, "angle_from_the_leaving_atom": 114}, {"atoms": "Ga6–F9", "group": "F", "length_ang": 1.825, "bond_order": 0.57, "charge": -0.64, "hydrogen_bonds_accepted": 0, "angle_from_the_leaving_atom": 108}], "highest_filled_eV": -10.938, "lowest_empty_eV": 0.304, "imaginary_modes_counted_as_real_per_cm": ["13i"]}, "etchant_with_its_waters": {"molecules": "HF + H₃O⁺ + 3 H₂O", "highest_filled_eV": -12.274, "imaginary_modes_counted_as_real_per_cm": ["30i"]}}, "mechanism": "binding first: the metal takes a new group, beside its waters or in place of one, and the bond breaks afterwards", "lowest_path_found": [{"point": "the reactants' complex", "molecules": "Ga₂H₁₂NO₆F²⁺ + F⁻ + 3 H₂O", "free_energy_at_25_C_kJ_per_mol": {"ωB97M-V": -38.1, "PBE0-D3(BJ)": -38.1, "r²SCAN-D4": -43.4, "LC-ωPBE-D3(BJ)": -32.4, "ωB97M-V in C-PCM": -32.2}, "energy_without_thermal_terms_by_ωB97M-V_kJ_per_mol": -133.9, "centre": "Ga6", "centre's_charge": 1.42, "centre's_neighbours": [{"atoms": "Ga6–N5", "group": "NH₂(Ga), which leaves", "length_ang": 1.959, "bond_order": 0.55, "charge": -0.95, "hydrogen_bonds_accepted": 0}, {"atoms": "Ga6–O7", "group": "OH₂", "length_ang": 1.937, "bond_order": 0.47, "charge": -0.71, "hydrogen_bonds_accepted": 0, "angle_from_the_leaving_atom": 125}, {"atoms": "Ga6–O8", "group": "OH₂", "length_ang": 2.047, "bond_order": 0.37, "charge": -0.7, "hydrogen_bonds_accepted": 0, "angle_from_the_leaving_atom": 94}, {"atoms": "Ga6–F9", "group": "F", "length_ang": 1.817, "bond_order": 0.59, "charge": -0.63, "hydrogen_bonds_accepted": 0, "angle_from_the_leaving_atom": 120}, {"atoms": "Ga6–O13", "group": "OH₂", "length_ang": 2.02, "bond_order": 0.4, "charge": -0.71, "hydrogen_bonds_accepted": 0, "angle_from_the_leaving_atom": 91}]}, {"point": "saddle 1", "what": "Between the two ends of its descents, Ga6–F10 forms.", "unstable_mode_per_cm": "78i", "that_mode_mostly_changes": ["Ga6–F10"], "free_energy_at_25_C_kJ_per_mol": {"ωB97M-V": -42.9, "PBE0-D3(BJ)": -25.2, "r²SCAN-D4": -43.0, "LC-ωPBE-D3(BJ)": -29.2, "ωB97M-V in C-PCM": -48.8}, "energy_without_thermal_terms_by_ωB97M-V_kJ_per_mol": -120.2, "note": "By ωB97M-V, with the thermal terms, it lies under a neighbouring minimum, and so is no barrier from that side.", "centre": "Ga6", "centre's_charge": 1.37, "centre's_neighbours": [{"atoms": "Ga6–N5", "group": "NH₂(Ga), which leaves", "length_ang": 1.956, "bond_order": 0.54, "charge": -0.94, "hydrogen_bonds_accepted": 0}, {"atoms": "Ga6–O7", "group": "OH", "length_ang": 1.835, "bond_order": 0.72, "charge": -0.93, "hydrogen_bonds_accepted": 0, "angle_from_the_leaving_atom": 118}, {"atoms": "Ga6–O8", "group": "OH", "length_ang": 1.867, "bond_order": 0.59, "charge": -0.88, "hydrogen_bonds_accepted": 1, "angle_from_the_leaving_atom": 111}, {"atoms": "Ga6–F9", "group": "F", "length_ang": 1.866, "bond_order": 0.5, "charge": -0.62, "hydrogen_bonds_accepted": 1, "angle_from_the_leaving_atom": 101}, {"atoms": "Ga6–F10", "group": "F", "length_ang": 2.818, "bond_order": 0.09, "charge": -0.65, "hydrogen_bonds_accepted": 1, "angle_from_the_leaving_atom": 78}], "other_imaginary_modes_counted_as_real_per_cm": ["7i"]}, {"point": "intermediate 1", "what": "an intermediate with the bond whole, and a new group other than water on the metal", "molecules": "Ga₂H₁₀NO₅F₂⁺ + 4 H₂O", "free_energy_at_25_C_kJ_per_mol": {"ωB97M-V": -57.8, "PBE0-D3(BJ)": -53.9, "r²SCAN-D4": -58.6, "LC-ωPBE-D3(BJ)": -47.7, "ωB97M-V in C-PCM": -60.8}, "energy_without_thermal_terms_by_ωB97M-V_kJ_per_mol": -151.0, "centre": "Ga6", "centre's_charge": 1.43, "centre's_neighbours": [{"atoms": "Ga6–N5", "group": "NH₂(Ga), which leaves", "length_ang": 1.964, "bond_order": 0.54, "charge": -0.95, "hydrogen_bonds_accepted": 0}, {"atoms": "Ga6–O7", "group": "OH₂", "length_ang": 2.049, "bond_order": 0.38, "charge": -0.7, "hydrogen_bonds_accepted": 0, "angle_from_the_leaving_atom": 90}, {"atoms": "Ga6–O8", "group": "OH₂", "length_ang": 2.052, "bond_order": 0.37, "charge": -0.7, "hydrogen_bonds_accepted": 0, "angle_from_the_leaving_atom": 93}, {"atoms": "Ga6–F9", "group": "F", "length_ang": 1.821, "bond_order": 0.58, "charge": -0.64, "hydrogen_bonds_accepted": 0, "angle_from_the_leaving_atom": 117}, {"atoms": "Ga6–F10", "group": "F", "length_ang": 1.839, "bond_order": 0.53, "charge": -0.61, "hydrogen_bonds_accepted": 1, "angle_from_the_leaving_atom": 128}]}, {"point": "saddle 2", "what": "Between the two ends of its descents, Ga6–N5 breaks and H20 moves from O7 to N5.", "unstable_mode_per_cm": "186i", "that_mode_mostly_changes": ["N5–H20", "N5–Ga6"], "free_energy_at_25_C_kJ_per_mol": {"ωB97M-V": 15.3, "PBE0-D3(BJ)": 28.6, "r²SCAN-D4": 15.3, "LC-ωPBE-D3(BJ)": 31.7, "ωB97M-V in C-PCM": 20.3}, "energy_without_thermal_terms_by_ωB97M-V_kJ_per_mol": -79.6, "centre": "Ga6", "centre's_charge": 1.42, "centre's_neighbours": [{"atoms": "Ga6–N5", "group": "NH₂(Ga), which leaves", "length_ang": 2.837, "bond_order": 0.12, "charge": -0.98, "hydrogen_bonds_accepted": 1}, {"atoms": "Ga6–O7", "group": "OH₂", "length_ang": 2.025, "bond_order": 0.37, "charge": -0.68, "hydrogen_bonds_accepted": 0, "angle_from_the_leaving_atom": 67}, {"atoms": "Ga6–O8", "group": "OH₂", "length_ang": 1.942, "bond_order": 0.46, "charge": -0.7, "hydrogen_bonds_accepted": 0, "angle_from_the_leaving_atom": 86}, {"atoms": "Ga6–F9", "group": "F", "length_ang": 1.862, "bond_order": 0.5, "charge": -0.62, "hydrogen_bonds_accepted": 1, "angle_from_the_leaving_atom": 80}, {"atoms": "Ga6–F10", "group": "F", "length_ang": 1.825, "bond_order": 0.57, "charge": -0.64, "hydrogen_bonds_accepted": 0, "angle_from_the_leaving_atom": 168}, {"atoms": "Ga6–O13", "group": "OH₂", "length_ang": 2.0, "bond_order": 0.41, "charge": -0.7, "hydrogen_bonds_accepted": 0, "angle_from_the_leaving_atom": 87}], "other_changing_bonds": [{"atoms": "N5–H20", "length_ang": 1.896, "bond_order": 0.07}]}, {"point": "the products' complex", "molecules": "GaH₈O₄F₂⁺ + GaH₆NO₃ + 2 H₂O", "free_energy_at_25_C_kJ_per_mol": {"ωB97M-V": -94.8, "PBE0-D3(BJ)": -76.1, "r²SCAN-D4": -93.8, "LC-ωPBE-D3(BJ)": -78.0, "ωB97M-V in C-PCM": -111.6}, "energy_without_thermal_terms_by_ωB97M-V_kJ_per_mol": -186.2, "centre": "Ga6", "centre's_charge": 1.38, "centre's_neighbours": [{"atoms": "Ga6–N5", "group": "NH₃(Ga), which leaves", "length_ang": 5.174, "bond_order": 0, "charge": -0.79, "hydrogen_bonds_accepted": 0}, {"atoms": "Ga6–O7", "group": "OH₂", "length_ang": 2.05, "bond_order": 0.36, "charge": -0.7, "hydrogen_bonds_accepted": 0}, {"atoms": "Ga6–O8", "group": "OH₂", "length_ang": 2.003, "bond_order": 0.41, "charge": -0.71, "hydrogen_bonds_accepted": 0}, {"atoms": "Ga6–F9", "group": "F", "length_ang": 1.857, "bond_order": 0.52, "charge": -0.67, "hydrogen_bonds_accepted": 0}, {"atoms": "Ga6–F10", "group": "F", "length_ang": 1.886, "bond_order": 0.48, "charge": -0.64, "hydrogen_bonds_accepted": 1}, {"atoms": "Ga6–O12", "group": "OH₂", "length_ang": 2.017, "bond_order": 0.39, "charge": -0.71, "hydrogen_bonds_accepted": 0}, {"atoms": "Ga6–O14", "group": "OH₂", "length_ang": 2.086, "bond_order": 0.33, "charge": -0.68, "hydrogen_bonds_accepted": 0}]}], "barrier": {"at_25_C_kJ_per_mol": {"ωB97M-V": 73.1, "PBE0-D3(BJ)": 82.5, "r²SCAN-D4": 73.9, "LC-ωPBE-D3(BJ)": 79.4, "ωB97M-V in C-PCM": 81.1}, "range_over_the_methods_kJ_per_mol": 9.4, "that_range_as_percent_of_ωB97M-V's_barrier": 13, "by_ωB97M-V_it_runs": "from intermediate 1 to saddle 2", "its_parts_by_ωB97M-V_kJ_per_mol": {"energy_in_a_vacuum": 125.6, "the_continuum": -54.2, "zero_point_energy": -0.4, "thermal_enthalpy": -1.4, "minus_T_times_entropy": 3.6}, "the_same_rise_by_the_structures'_B3LYP-D4_kJ_per_mol": 88.2}, "rates": [{"celsius": 25, "barrier_by_ωB97M-V_kJ_per_mol": 73.1, "log10_of_the_rate_per_second_with_1_mol_per_L_of_etchant_with_its_parts_together": {"ωB97M-V": 0.0, "PBE0-D3(BJ)": -1.7, "r²SCAN-D4": -0.1, "LC-ωPBE-D3(BJ)": -1.1, "ωB97M-V in C-PCM": -1.4}}, {"celsius": 80, "barrier_by_ωB97M-V_kJ_per_mol": 73.6, "log10_of_the_rate_per_second_with_1_mol_per_L_of_etchant_with_its_parts_together": {"ωB97M-V": 2.0, "PBE0-D3(BJ)": 0.6, "r²SCAN-D4": 1.9, "LC-ωPBE-D3(BJ)": 1.1, "ωB97M-V in C-PCM": 0.8}}], "net_reaction": {"about": "That bond's reaction with the neutral reagent, between separate molecules in the continuum with no explicit water, each at 1 mol/L but for water, which is pure. The form of [OH][Ga]([OH])(<-[OH2])[NH][Ga]([OH])(<-[OH2])[F] that is used has NH₂(Ga)(Ga) and OH(Ga) in place of the named form's NH(Ga)(Ga) and OH₂(Ga), since none was found that is clearly lower by ωB97M-V. The form of [NH2][Ga]([OH])([OH])<-[OH2] that is used has NH₃(Ga) and OH(Ga) in place of the named form's NH₂(Ga) and OH₂(Ga), since none was found that is clearly lower by ωB97M-V. Against eight measured equilibria, ωB97M-V's net reactions are 28 kJ/mol (109%) too favourable for the four in which HF replaces a borate's OH, and 6 (47%) off on average for the rest. Against the NBS tables (Wagman et al., J. Phys. Chem. Ref. Data 11, Suppl. 2, 1982), ωB97M-V in SMD hydrates a lone HF 14 kJ/mol (43%) too weakly, and a water 4 kJ/mol (16%) too strongly, which by itself makes the side with HF too high.", "smiles": "F + [OH][Ga]([OH])(<-[OH2])[NH][Ga]([OH])(<-[OH2])[F] >> [NH2][Ga]([OH])([OH])<-[OH2] + [OH][Ga](<-[OH2])([F])[F]", "free_energy_at_25_C_kJ_per_mol": {"ωB97M-V": -39.4, "PBE0-D3(BJ)": -31.8, "r²SCAN-D4": -38.1, "LC-ωPBE-D3(BJ)": -36.3, "CCSD(T)": -38.4, "ωB97M-V in C-PCM": -31.4}, "energy_without_thermal_terms_by_ωB97M-V_kJ_per_mol": -25.8}, "starts_in_the_search": 10081, "series": ["M(OH)F(H₂O)–NHM(OH)₂(H₂O), in which what changes is the element M", "Ga(OH)F(H₂O)–NHGa(OH)₂(H₂O) with each etchant"], "structures_ang": {"the separate cluster": ["O -1.006 2.679 -1.173", "Ga -0.917 1.040 -0.368", "O -2.308 0.341 0.593", "O -0.546 -0.262 -1.807", "N 0.690 0.874 0.736", "Ga 1.418 -0.942 0.970", "O 1.210 -1.701 -0.728", "O 0.675 -1.863 2.370", "F 3.200 -0.784 1.328", "H -1.899 2.882 -1.491", "H -3.154 0.422 0.128", "H -0.225 0.135 -2.634", "H 0.174 -0.942 -1.479", "H 1.424 1.472 0.338", "H 1.056 -2.658 -0.704", "H 0.492 1.266 1.664", "H -0.283 -1.960 2.257"], "the reactants' complex": ["O 0.539 1.858 -2.365", "Ga 0.224 1.591 -0.576", "O 0.251 3.030 0.570", "O -1.531 0.793 -0.399", "N 1.529 0.295 0.100", "Ga 1.162 -1.629 0.140", "O -0.512 -2.465 -0.359", "O 0.383 -1.569 2.033", "F 2.449 -2.776 0.714", "F -1.896 -1.193 -1.890", "O -1.641 0.090 2.148", "O -0.672 2.394 3.010", "O 1.784 -1.819 -1.773", "O 0.222 -0.616 -3.415", "H -0.030 2.543 -2.749", "H -0.215 3.803 0.215", "H -1.725 0.013 -1.026", "H -1.704 0.484 0.539", "H 2.390 0.429 -0.444", "H -1.125 -1.954 -1.048", "H -0.404 -0.950 2.147", "H 1.020 -1.358 2.735", "H 1.185 -1.358 -2.473", "H -1.325 0.940 2.578", "H 1.762 0.584 1.057", "H -2.453 -0.176 2.606", "H -0.291 2.683 2.135", "H 0.087 2.311 3.607", "H 1.898 -2.738 -2.063", "H -1.072 -2.718 0.393", "H -0.639 -0.854 -2.996", "H 0.350 0.333 -3.151"], "saddle 1": ["O 1.445 -0.702 1.073", "Ga 0.577 -0.352 -0.720", "O -0.099 -0.062 -2.524", "O 2.447 -0.729 -1.574", "N -1.259 -0.094 0.059", "Ga -1.972 1.720 0.223", "O -3.773 1.950 -0.042", "O -0.868 2.954 -0.638", "F -1.592 2.088 2.012", "F -1.993 1.326 -2.567", "O 0.718 1.055 2.869", "O 0.357 -2.388 -0.955", "O 1.255 1.548 -0.585", "O 0.728 -3.307 1.530", "H 1.253 -1.600 1.435", "H -1.034 0.640 -2.586", "H 2.687 -1.671 -1.591", "H 1.384 -4.003 1.696", "H -1.912 -0.645 -0.506", "H -0.122 1.483 2.576", "H -0.460 -2.648 -1.412", "H -1.113 2.908 -1.579", "H -1.277 -0.526 0.988", "H 1.181 -0.030 1.781", "H -0.031 -3.524 2.096", "H 0.571 0.245 -3.153", "H 0.394 -2.897 -0.101", "H 3.190 -0.271 -1.145", "H 1.764 1.750 0.217", "H 0.469 2.217 -0.615", "H -4.269 1.787 0.774", "H 1.356 1.778 2.965"], "intermediate 1": ["O 0.956 1.240 2.419", "Ga -0.240 0.144 1.552", "O -1.512 -0.753 2.534", "O -1.205 1.242 0.289", "N 0.771 -1.198 0.550", "Ga 1.252 -0.980 -1.342", "O 2.975 -0.018 -0.791", "O -0.479 -1.863 -2.001", "F 2.231 -2.307 -2.116", "F 0.814 0.416 -2.456", "O 0.388 2.703 -1.128", "O 2.540 2.203 0.536", "O -3.414 -1.825 0.963", "O -2.565 -0.495 -1.164", "H 0.522 1.911 2.968", "H -1.914 -0.199 3.220", "H -1.764 0.693 -0.338", "H -0.612 1.864 -0.267", "H 1.644 -1.360 1.067", "H 3.580 0.160 -1.531", "H -0.601 -2.787 -1.728", "H 0.244 -2.076 0.624", "H 0.588 1.986 -1.770", "H -3.274 -0.251 -1.779", "H 1.192 2.730 -0.561", "H -2.725 -1.476 1.593", "H 3.297 2.713 0.862", "H 2.010 1.913 1.335", "H -3.262 -2.781 0.918", "H -1.315 -1.372 -1.736", "H -2.982 -1.033 -0.428", "H 2.861 0.855 -0.296"], "saddle 2": ["O 1.978 2.882 -1.578", "Ga 0.934 1.613 -0.762", "O -0.837 1.990 -1.238", "O 0.952 2.026 1.177", "N 1.336 -0.234 -0.838", "Ga -1.071 -1.714 -0.582", "O 0.011 -2.219 -2.218", "O -1.393 -0.652 1.011", "F 0.079 -2.813 0.386", "F -2.494 -2.846 -0.735", "O 0.666 -0.134 2.612", "O 2.130 -2.271 1.997", "O -1.963 -0.266 -1.635", "O -2.415 1.744 0.929", "H 2.922 2.680 -1.496", "H -0.928 2.700 -1.891", "H 0.864 1.223 1.787", "H 0.298 2.683 1.470", "H 1.635 -0.574 0.079", "H 0.713 -1.533 -2.070", "H -1.856 0.248 0.955", "H -0.637 -0.537 1.655", "H -1.540 0.666 -1.575", "H 1.320 -0.876 2.466", "H 2.154 -0.362 -1.443", "H 0.524 -0.062 3.568", "H 2.934 -2.117 1.478", "H 1.446 -2.554 1.344", "H -2.099 -0.466 -2.575", "H -0.391 -2.032 -3.085", "H -1.920 2.022 0.117", "H -3.354 1.784 0.689"], "the products' complex": ["O 1.564 1.521 -0.779", "Ga 0.256 1.564 -2.112", "O -1.312 1.717 -1.140", "O 0.414 2.893 -3.368", "N 0.295 -0.233 -2.978", "Ga -0.021 0.079 2.177", "O 0.632 1.941 1.620", "O -1.617 0.305 0.988", "F -0.824 0.864 3.655", "F -0.523 -1.685 2.615", "O -0.067 -2.319 -0.952", "O 1.158 -0.629 0.702", "O -2.212 -2.358 0.704", "O 1.717 -0.063 3.322", "H 2.441 1.826 -1.054", "H -1.694 -2.359 1.543", "H -2.023 -0.558 0.740", "H 1.161 2.745 -3.967", "H -0.419 -0.314 -3.709", "H 0.129 -0.993 -2.292", "H -1.493 0.846 0.131", "H 1.201 -0.415 -3.424", "H 0.341 -3.187 -1.090", "H 2.251 -0.858 3.155", "H -0.918 -2.487 -0.480", "H -3.010 -2.885 0.858", "H -0.061 2.619 1.661", "H 1.455 0.094 0.079", "H -2.108 1.727 -1.691", "H 0.722 -1.317 0.120", "H 1.552 -0.045 4.280", "H 1.011 1.962 0.688"]}, "run_times": ["search by a learned potential (OrbMol-v2) plus a model of solvation (32 atoms): 935 s on 32 vCPUs (Intel Xeon).", "convergence of saddles, with the descents to their ends, by B3LYP-D4 in C-PCM water, in PySCF, 3 runs (32 atoms): 1,055 to 1,358 s each on 16 vCPUs (AMD EPYC).", "relaxation of the lowest candidates by B3LYP-D4 in C-PCM water, in PySCF, 4 runs (32 atoms): 621 to 791 s each on 16 vCPUs (AMD EPYC, Intel Xeon).", "search by a learned potential (OrbMol-v2) plus a model of solvation, 10 runs (11 to 32 atoms): 32 to 1,172 s each on 16 vCPUs (AMD EPYC, Intel Xeon).", "vibrations by B3LYP-D4 in C-PCM water, in PySCF, 5 runs (32 atoms): 1,172 to 1,468 s each on 32 vCPUs (AMD EPYC).", "def2-TZVPD single points in PySCF, in four functionals in SMD water, and in ωB97M-V also in C-PCM and a vacuum, 7 runs (32 atoms): 889 to 1,435 s each on 8 vCPUs (AMD EPYC, Intel Xeon).", "relaxation of the lowest candidates by B3LYP-D4 in C-PCM water, in PySCF (17 atoms): 261 s on 8 vCPUs (Intel Xeon).", "vibrations by B3LYP-D4 in C-PCM water, in PySCF (17 atoms): 430 s on 16 vCPUs (AMD EPYC).", "relaxation of the lowest candidates by B3LYP-D4 in C-PCM water, in PySCF, 9 runs (2 to 15 atoms): 12 to 165 s each on 4 vCPUs (AMD EPYC, Intel Xeon).", "vibrations by B3LYP-D4 in C-PCM water, in PySCF, 4 runs (2 to 15 atoms): 7 to 311 s each on 4 vCPUs (AMD EPYC).", "search by a learned potential (OrbMol-v2) plus a model of solvation, 2 runs (2 to 8 atoms): 11 to 167 s each on 4 vCPUs (AMD EPYC).", "def2-TZVPD single points in PySCF, in four functionals in SMD water, and in ωB97M-V also in C-PCM and a vacuum, 5 runs (2 to 17 atoms): 11 to 381 s each on 4 vCPUs (AMD EPYC)."]}